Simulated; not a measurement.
{"formula": "Mg2ScPaS6", "space_group": "R3", "property": "relaxed structure and formation energy", "method": {"name": "r²SCAN", "program": "dft", "known_error": "On compounds of Pa to Cm in our tests, with or without rVV10, it missed over 50 measured formation enthalpies by 0.07 to 0.08 eV per atom and 147 volumes by 2.2% on average. Its competing phases and elements may have used any of our builds. Put on one zero, their energies agreed within 0.13 meV per atom in nine of ten, but about one magnetic run in fifty ended in another state."}, "notes": ["A learned potential took the relaxation's first steps, and DFT finished it. No distortion of lower symmetry was looked for, except any that an order of spins or orbitals brings, so the crystal may be unstable against one.", "The values with spin–orbit coupling rest on a further run, with no atom moved. All the others leave it out. With Pa to Cm we haven't tested the coupling's effect on the formation energy against measurement, and it can differ much between functionals and between programs.", "The hull is built from a list of measured and predicted phases of these elements, in the same method. Most of those were relaxed by a learned potential and then loosely by DFT, which in a few left the potential's cell as it was.", "In our tests the cohesive energies of 22 transition metals missed by 0.4 eV per atom on average, and a compound carries its elements' errors in proportion.", "In our tests the cohesive energies of Th to Cm missed by up to 1 eV per atom.", "A label such as Mg1 counts that element's sites, in the structure's order.", "Our list of phases has no other structure of this formula, so none was compared.", "Few compounds of Pa have been made, so a missing competing phase is likelier than usual.", "Protactinium has no stable isotope, so this crystal is radioactive.", "The gap in r²SCAN is typically 20 to 30% too narrow, by our tests.", "With spin–orbit coupling a gap in r²SCAN is usually too narrow, so it needn't be nearer the real one than the gap without."], "values": {"formation_energy_eV_per_atom": -1.794, "energy_above_hull_meV_per_atom": 49, "cohesive_energy_eV_per_atom": 4.95, "band_gap_eV": 2.12, "gap_is_direct": false, "least_direct_gap_eV": 2.13, "density_g_per_cm3": 3.9, "volume_Å3_per_atom": 22.01, "magnetic_order": "none", "formation_energy_with_spin_orbit_eV_per_atom": -1.801, "band_gap_with_spin_orbit_eV": 1.9, "least_direct_gap_with_spin_orbit_eV": 1.92, "dimensions_of_bonding": 3, "is_polar": true, "nearest_neighbours_Å": {"Mg–S": 2.54, "Sc–S": 2.57, "Pa–S": 2.64}, "neighbours": {"Mg1": "6 S (3 at 2.57 and 3 at 2.68 Å) [MgS₆ octahedron, angles 81 to 99°]", "Mg2": "6 S (3 at 2.54 and 3 at 2.70 Å) [MgS₆ octahedron, angles 82 to 101°]", "Sc": "6 S (3 at 2.57 and 3 at 2.60 Å) [ScS₆ octahedron, angles 84 to 97°]", "Pa": "6 S (3 at 2.64 and 3 at 2.65 Å) [PaS₆ octahedron, angles 84 to 97°]", "S1": "2 Mg at 2.54 and 2.68 Å, 1 Sc at 2.60 Å and 1 Pa at 2.64 Å", "S2": "1 Sc at 2.57 Å, 2 Mg at 2.57 and 2.70 Å and 1 Pa at 2.65 Å"}, "shortest_distances_of_other_pairs_Å": {"Mg–Sc": 3.44, "Mg–Pa": 3.45}, "lowest_mixture_of_other_formulas": [{"formula": "Pa2S5", "space_group": "C2/c", "share_of_atoms": 0.35, "formation_energy_eV_per_atom": -1.766, "structure_is_from": "Alexandria"}, {"formula": "MgSc2S4", "space_group": "Fd-3m", "share_of_atoms": 0.35, "formation_energy_eV_per_atom": -2.062, "structure_is_from": "the Materials Project"}, {"formula": "MgS", "space_group": "Fm-3m", "share_of_atoms": 0.3, "formation_energy_eV_per_atom": -1.677, "structure_is_from": "the Materials Project"}], "energy_above_that_mixture_meV_per_atom": 49}, "structure": {"cell": {"a": 6.53, "c": 17.88}, "sites": [["Mg", "3a", 0, 0, 0], ["Mg", "3a", 0, 0, 0.4984], ["Sc", "3a", 0, 0, 0.1926], ["Pa", "3a", 0, 0, 0.6915], ["S", "9b", 0.0016, 0.6937, 0.0997], ["S", "9b", 0.0214, 0.3523, 0.2641]], "relaxed_in": "r²SCAN", "before_relaxation": {"source": "a calculated one from the Alexandria database", "space_group": "R3", "cell": {"a": 6.553, "c": 17.936}, "sites": [["Mg", "3a", 0, 0, 0], ["Mg", "3a", 0, 0, 0.4983], ["Sc", "3a", 0, 0, 0.1919], ["Pa", "3a", 0, 0, 0.6908], ["S", "9b", 0.0004, 0.6931, 0.0995], ["S", "9b", 0.0224, 0.3519, 0.264]]}}, "notes_on_the_results": {"notes": ["Through its 6 S, Mg1 shares a face with 1 Sc, edges with 3 Pa, and corners with 6 Mg (Mg–S–Mg 132 to 133°) and 3 Sc. Through its 6 S, Mg2 shares a face with 1 Pa, edges with 3 Sc, and corners with 6 Mg (Mg–S–Mg 132 to 133°) and 3 Pa. Through its 6 S, Sc shares a face with 1 Mg, edges with 3 Mg, and corners with 3 Mg and 6 Pa. Through its 6 S, Pa shares a face with 1 Mg, edges with 3 Mg, and corners with 3 Mg and 6 Sc.", "The formation energy is relative to hcp Mg, hcp Sc (ferromagnetic in r²SCAN, unlike the real metal; the moments lower that metal by about 40 meV per Sc atom), tetragonal Pa and orthorhombic S₈.", "No moments survive from a start with parallel spins.", "The band gap is indirect, from a point near k = (0.27, 0.23, 0.24) to the zone-boundary point k = (0.5, 0, 0.5). At their nearest, the two edges' k-points lie 0.27 Å⁻¹ apart. The least direct gap lies at a point near k = (0.32, 0.19, 0.37). Here k is in the reciprocal axes of the conventional cell."]}, "run_times": {"relaxation_and_ground_state": ["The learned potential PET-MAD, first guess at the structure, which DFT may not use (10 atoms): 11 s on 4 vCPUs (Intel Xeon).", "r²SCAN single point, 3 runs (10 atoms): from 9 s (3×3×3 k-mesh) to 23 s (6×6×6 k-mesh) on 4 vCPUs (Intel Xeon), summing to 50 s.", "r²SCAN relaxation (10 atoms, 50 k-points, 5 steps): 18 s on 4 vCPUs (Intel Xeon).", "r²SCAN single point with band energies, 3 runs (10 atoms, 50 k-points): from 18 s (bands at 30 k-points) to 28 s (bands at 69 k-points) on 4 vCPUs (Intel Xeon), summing to 65 s.", "r²SCAN+SOC single point with band energies, 2 runs (10 atoms, 3×3×3 k-mesh): 10 s (bands at 12 k-points) and 11 s (with a search for the band edges over many further k-points) on 16 vCPUs (Intel Xeon).", "Together these used 15 vCPU-minutes."]}}